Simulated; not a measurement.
{"formula": "TaV2", "space_group": "Fd-3m", "property": "the elastic constants, and the bulk, shear and Young's moduli", "method": {"name": "small strains, starting from the crystal as relaxed in optB86b-vdW", "program": "VASP 6.6.1", "run_in": "optB86b-vdW", "as_run": ["VASP strained the relaxed crystal, in optB86b-vdW."], "in_general": "The cell is strained slightly along each independent direction, its atoms are relaxed, and the elastic constants are read from the stresses, in the ground state's own method and magnetic order. The moduli are Hill's means for a dense polycrystal at 0 K. They say how a perfect crystal gives at first, and nothing of when it yields or breaks. Our DFT code, VASP or ABINIT gives the forces and stresses, and our own scripts fit the constants to them. Outside our DFT code they also relax the atoms, and they correct VASP's stress for its cutoff."}, "notes": ["VASP strained the relaxed crystal, in optB86b-vdW."], "structure": {"origin_choice": 2, "cell": {"a": 7.08}, "sites": [["Ta", "8a", 0.125, 0.125, 0.125], ["V", "16d", 0.5, 0.5, 0.5]], "relaxed_in": "optB86b-vdW", "starting_structure": "a measured one from the Crystallography Open Database"}, "values": {"bulk_modulus_in_GPa": 205, "shear_modulus_in_GPa": 35, "Young's_modulus_in_GPa": 100}, "notes_on_the_results": {"notes": ["Elastic constants in GPa (atoms relaxed under strains of about 2%): C₁₁ = 264, C₁₂ = 176, C₄₄ = 30.3.", "A polycrystal, by Hill's mean: bulk modulus 205 GPa, shear modulus 35.1 GPa, Young's modulus 99.6 GPa, Poisson's ratio 0.42."]}, "run_times": {"this_calculation": ["The learned potential PET-OMat, finite-difference Hessian to precondition DFT's relaxation, 2 runs (6 atoms): 7 s each on 4 vCPUs (Intel Xeon).", "VASP, optB86b-vdW relaxation in a fixed cell for the elastic constants, 2 runs (6 atoms, 14×14×14 k-mesh, 2 steps): 7.7 to 9.1 min each on 16 vCPUs (Intel Xeon).", "Together these used 4.5 vCPU-hours."]}}